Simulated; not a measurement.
{"series": "A molecule breaks one of a surface atom's bonds (the proton's relay: none; the surface: amorphous SiO₂ with 4.1 OH per nm²; the site: 1; the bond: to OH; the atom's end groups: (OH); the atom's bonds to the solid: 3)", "what_changes": "the etchant", "about": "These values are gathered from the members' own records, and the series may have further members that aren't given here. A pair of members is compared in the methods that have both. The methods disagree on it if two put it in opposite orders, each by more than any stated margin, and it's otherwise too close to tell if one is within that margin. Signs are counted likewise. A percentage is null where the mean size is within the margin. Agreement between methods doesn't show that they're right.", "quantities": [{"quantity": "the barrier from the lowest earlier minimum on the surface to the saddle, in eV", "methods_and_checks": ["Plane-wave PAW DFT on slabs in the DFT code, with no zero-point terms. A learned potential proposed the structures, r²SCAN+rVV10 converged them, and any other method is a single point on those. Where 17 saddles from the same search were set against experiments, mostly for small molecules on silicon and metals, r²SCAN+rVV10's energy from the gas was off by 0.38 eV on average (70% of their mean size), and too low in 16. Against seven measured activation energies of eliminations from silanes, halodisilanes and germanes in the gas, r²SCAN+rVV10 with zero-point terms was off by 0.18 eV on average (8%), and missed our mark on the changes between like reactions (0.28 eV off, or about 100% of their mean size). On those molecules ωB97M-V (7%) and CCSD(T) (5%) met our marks. The highest step of one atom's removal didn't predict the measured activation energies of eight whole etches of Si and SiO₂, and missed our mark. Three of those, all by halogens or their atoms, had a stage for which no path to a stable product was found, and the other five were off by 0.8 eV on average (about 80%). RPBE has no dispersion term, so can put a state that dispersion binds, as it does a large adsorbed molecule, far too high. The methods' agreement is therefore also counted without it. A value “on a cluster” is a hybrid's on the slab, corrected to the named method on a cluster that is cut from it, and so isn't independent of that hybrid's."], "members": [{"member": "COF₂", "note": "Its own record lists a doubt.", "r²SCAN+rVV10": 1.35, "CCSD(T) on a cluster": 1.65, "HSE06-D3(BJ)": 1.5, "rev-vdW-DF2": 1.31, "RPBE": 1.71, "ωB97M-V": 1.53}, {"member": "FNO", "note": "Its own record lists a doubt. Its saddle is very loose, or another motion's.", "r²SCAN+rVV10": 0.77, "CCSD(T) on a cluster": 0.99, "HSE06-D3(BJ)": 1.01, "rev-vdW-DF2": 0.86, "RPBE": 1.15, "ωB97M-V": 0.88}, {"member": "HBr", "note": "Only a part of the step has a saddle."}, {"member": "HCl", "note": "Its own record lists a doubt.", "r²SCAN+rVV10": 1.08, "CCSD(T) on a cluster": 1.2, "HSE06-D3(BJ)": 1.08, "rev-vdW-DF2": 1.05, "RPBE": 1.17, "ωB97M-V": 1.08}, {"member": "HF", "note": "Its own record lists a doubt.", "r²SCAN+rVV10": 1.31, "CCSD(T) on a cluster": 1.48, "HSE06-D3(BJ)": 1.38, "rev-vdW-DF2": 1.26, "RPBE": 1.39, "ωB97M-V": 1.37}, {"member": "HI", "note": "Only a part of the step has a saddle. In its adsorbed state a proton is shared or has passed to a base."}, {"member": "SF₄", "note": "Its own record lists a doubt.", "r²SCAN+rVV10": 1.12, "CCSD(T) on a cluster": 1.26, "HSE06-D3(BJ)": 1.32, "rev-vdW-DF2": 1.11, "RPBE": 1.5, "ωB97M-V": 1.18}], "agreement": {"margin": 0.03, "all methods but CCSD(T) on a cluster and RPBE": {"on_each_member's_sign": {"agree": 5, "disagree": 0}, "on_each_pair's_order": {"agree": 10, "disagree": 0}}, "all methods": {"on_each_member's_sign": {"agree": 5, "disagree": 0}, "on_each_pair's_order": {"agree": 8, "disagree": 1, "too_close_to_tell": 1}}, "HSE06-D3(BJ) against r²SCAN+rVV10": {"on_each_member's_sign": {"agree": 5, "disagree": 0}, "on_each_pair's_order": {"agree": 10, "disagree": 0}, "mean_difference": 0.132, "mean_absolute_difference_as_percent_of_the_mean_size": 11.7, "mean_absolute_difference_in_changes_between_members_as_percent_of_their_mean_size": 43.9}, "rev-vdW-DF2 against r²SCAN+rVV10": {"on_each_member's_sign": {"agree": 5, "disagree": 0}, "on_each_pair's_order": {"agree": 10, "disagree": 0}, "mean_difference": -0.008, "mean_absolute_difference_as_percent_of_the_mean_size": 3.9, "mean_absolute_difference_in_changes_between_members_as_percent_of_their_mean_size": 22.3}, "ωB97M-V against r²SCAN+rVV10": {"on_each_member's_sign": {"agree": 5, "disagree": 0}, "on_each_pair's_order": {"agree": 10, "disagree": 0}, "mean_difference": 0.082, "mean_absolute_difference_as_percent_of_the_mean_size": 7.3, "mean_absolute_difference_in_changes_between_members_as_percent_of_their_mean_size": 29.5}, "CCSD(T) on a cluster against r²SCAN+rVV10": {"on_each_member's_sign": {"agree": 5, "disagree": 0}, "on_each_pair's_order": {"agree": 10, "disagree": 0}, "mean_difference": 0.19, "mean_absolute_difference_as_percent_of_the_mean_size": 16.9, "mean_absolute_difference_in_changes_between_members_as_percent_of_their_mean_size": 31.7}, "RPBE against r²SCAN+rVV10": {"on_each_member's_sign": {"agree": 5, "disagree": 0}, "on_each_pair's_order": {"agree": 8, "disagree": 1, "too_close_to_tell": 1}, "mean_difference": 0.258, "mean_absolute_difference_as_percent_of_the_mean_size": 22.9, "mean_absolute_difference_in_changes_between_members_as_percent_of_their_mean_size": 64.0}}}, {"quantity": "the largest rise on the whole way from the reactants to the products, any desorption included, in eV", "methods_and_checks": ["Plane-wave PAW DFT on slabs in the DFT code, with no zero-point terms. A learned potential proposed the structures, r²SCAN+rVV10 converged them, and any other method is a single point on those. Where 17 saddles from the same search were set against experiments, mostly for small molecules on silicon and metals, r²SCAN+rVV10's energy from the gas was off by 0.38 eV on average (70% of their mean size), and too low in 16. Against seven measured activation energies of eliminations from silanes, halodisilanes and germanes in the gas, r²SCAN+rVV10 with zero-point terms was off by 0.18 eV on average (8%), and missed our mark on the changes between like reactions (0.28 eV off, or about 100% of their mean size). On those molecules ωB97M-V (7%) and CCSD(T) (5%) met our marks. The highest step of one atom's removal didn't predict the measured activation energies of eight whole etches of Si and SiO₂, and missed our mark. Three of those, all by halogens or their atoms, had a stage for which no path to a stable product was found, and the other five were off by 0.8 eV on average (about 80%). RPBE has no dispersion term, so can put a state that dispersion binds, as it does a large adsorbed molecule, far too high. The methods' agreement is therefore also counted without it. A value “on a cluster” is a hybrid's on the slab, corrected to the named method on a cluster that is cut from it, and so isn't independent of that hybrid's."], "members": [{"member": "COF₂", "note": "Its own record lists a doubt.", "r²SCAN+rVV10": 1.35, "CCSD(T) on a cluster": 1.65, "HSE06-D3(BJ)": 1.5, "rev-vdW-DF2": 1.31, "RPBE": 1.71, "ωB97M-V": 1.53}, {"member": "FNO", "note": "Its own record lists a doubt. Its saddle is very loose, or another motion's.", "r²SCAN+rVV10": 0.77, "CCSD(T) on a cluster": 0.99, "HSE06-D3(BJ)": 1.01, "rev-vdW-DF2": 0.86, "RPBE": 1.15, "ωB97M-V": 0.88}, {"member": "HBr", "note": "Its own record lists a doubt.", "r²SCAN+rVV10": 1.09, "CCSD(T) on a cluster": 1.07, "HSE06-D3(BJ)": 1.01, "rev-vdW-DF2": 1.04, "RPBE": 1.04, "ωB97M-V": 0.95}, {"member": "HCl", "note": "Its own record lists a doubt.", "r²SCAN+rVV10": 1.08, "CCSD(T) on a cluster": 1.2, "HSE06-D3(BJ)": 1.08, "rev-vdW-DF2": 1.05, "RPBE": 1.17, "ωB97M-V": 1.08}, {"member": "HF", "note": "Its own record lists a doubt.", "r²SCAN+rVV10": 1.31, "CCSD(T) on a cluster": 1.48, "HSE06-D3(BJ)": 1.38, "rev-vdW-DF2": 1.26, "RPBE": 1.39, "ωB97M-V": 1.37}, {"member": "HI", "note": "Its own record lists a doubt. In its adsorbed state a proton is shared or has passed to a base.", "r²SCAN+rVV10": 1.19, "CCSD(T) on a cluster": 1.05, "HSE06-D3(BJ)": 1.1, "rev-vdW-DF2": 1.12, "RPBE": 1.03, "ωB97M-V": 0.98}, {"member": "SF₄", "note": "Its own record lists a doubt.", "r²SCAN+rVV10": 1.12, "CCSD(T) on a cluster": 1.26, "HSE06-D3(BJ)": 1.32, "rev-vdW-DF2": 1.11, "RPBE": 1.5, "ωB97M-V": 1.18}], "agreement": {"margin": 0.03, "all methods but CCSD(T) on a cluster and RPBE": {"on_each_member's_sign": {"agree": 7, "disagree": 0}, "on_each_pair's_order": {"agree": 15, "disagree": 2, "too_close_to_tell": 4}}, "all methods": {"on_each_member's_sign": {"agree": 7, "disagree": 0}, "on_each_pair's_order": {"agree": 12, "disagree": 5, "too_close_to_tell": 4}}, "HSE06-D3(BJ) against r²SCAN+rVV10": {"on_each_member's_sign": {"agree": 7, "disagree": 0}, "on_each_pair's_order": {"agree": 16, "disagree": 1, "too_close_to_tell": 4}, "mean_difference": 0.07, "mean_absolute_difference_as_percent_of_the_mean_size": 10.5, "mean_absolute_difference_in_changes_between_members_as_percent_of_their_mean_size": 73.9}, "rev-vdW-DF2 against r²SCAN+rVV10": {"on_each_member's_sign": {"agree": 7, "disagree": 0}, "on_each_pair's_order": {"agree": 18, "disagree": 0, "too_close_to_tell": 3}, "mean_difference": -0.0229, "mean_absolute_difference_as_percent_of_the_mean_size": 4.3, "mean_absolute_difference_in_changes_between_members_as_percent_of_their_mean_size": 25.2}, "ωB97M-V against r²SCAN+rVV10": {"on_each_member's_sign": {"agree": 7, "disagree": 0}, "on_each_pair's_order": {"agree": 16, "disagree": 2, "too_close_to_tell": 3}, "mean_difference": 0.00857, "mean_absolute_difference_as_percent_of_the_mean_size": 9.6, "mean_absolute_difference_in_changes_between_members_as_percent_of_their_mean_size": 75.2}, "CCSD(T) on a cluster against r²SCAN+rVV10": {"on_each_member's_sign": {"agree": 7, "disagree": 0}, "on_each_pair's_order": {"agree": 16, "disagree": 2, "too_close_to_tell": 3}, "mean_difference": 0.113, "mean_absolute_difference_as_percent_of_the_mean_size": 14.0, "mean_absolute_difference_in_changes_between_members_as_percent_of_their_mean_size": 80.4}, "RPBE against r²SCAN+rVV10": {"on_each_member's_sign": {"agree": 7, "disagree": 0}, "on_each_pair's_order": {"agree": 12, "disagree": 5, "too_close_to_tell": 4}, "mean_difference": 0.154, "mean_absolute_difference_as_percent_of_the_mean_size": 19.0, "mean_absolute_difference_in_changes_between_members_as_percent_of_their_mean_size": 120.0}}}, {"quantity": "the saddle's energy from the gas, in eV", "methods_and_checks": ["Plane-wave PAW DFT on slabs in the DFT code, with no zero-point terms. A learned potential proposed the structures, r²SCAN+rVV10 converged them, and any other method is a single point on those. Where 17 saddles from the same search were set against experiments, mostly for small molecules on silicon and metals, r²SCAN+rVV10's energy from the gas was off by 0.38 eV on average (70% of their mean size), and too low in 16. Against seven measured activation energies of eliminations from silanes, halodisilanes and germanes in the gas, r²SCAN+rVV10 with zero-point terms was off by 0.18 eV on average (8%), and missed our mark on the changes between like reactions (0.28 eV off, or about 100% of their mean size). On those molecules ωB97M-V (7%) and CCSD(T) (5%) met our marks. The highest step of one atom's removal didn't predict the measured activation energies of eight whole etches of Si and SiO₂, and missed our mark. Three of those, all by halogens or their atoms, had a stage for which no path to a stable product was found, and the other five were off by 0.8 eV on average (about 80%). RPBE has no dispersion term, so can put a state that dispersion binds, as it does a large adsorbed molecule, far too high. The methods' agreement is therefore also counted without it. A value “on a cluster” is a hybrid's on the slab, corrected to the named method on a cluster that is cut from it, and so isn't independent of that hybrid's."], "members": [{"member": "COF₂", "note": "Its own record lists a doubt.", "r²SCAN+rVV10": 0.83, "CCSD(T) on a cluster": 1.19, "HSE06-D3(BJ)": 1.07, "rev-vdW-DF2": 0.91, "RPBE": 1.67, "ωB97M-V": 1.06}, {"member": "FNO", "note": "Its own record lists a doubt. Its saddle is very loose, or another motion's.", "r²SCAN+rVV10": 0.09, "CCSD(T) on a cluster": 0.32, "HSE06-D3(BJ)": 0.43, "rev-vdW-DF2": 0.23, "RPBE": 0.91, "ωB97M-V": 0.24}, {"member": "HBr", "note": "Only a part of the step has a saddle."}, {"member": "HCl", "note": "Its own record lists a doubt.", "r²SCAN+rVV10": 0.56, "CCSD(T) on a cluster": 0.82, "HSE06-D3(BJ)": 0.59, "rev-vdW-DF2": 0.58, "RPBE": 1.0, "ωB97M-V": 0.67}, {"member": "HF", "note": "Its own record lists a doubt.", "r²SCAN+rVV10": 0.59, "CCSD(T) on a cluster": 0.88, "HSE06-D3(BJ)": 0.73, "rev-vdW-DF2": 0.61, "RPBE": 1.02, "ωB97M-V": 0.75}, {"member": "HI", "note": "Only a part of the step has a saddle. In its adsorbed state a proton is shared or has passed to a base."}, {"member": "SF₄", "note": "Its own record lists a doubt.", "r²SCAN+rVV10": 0.58, "CCSD(T) on a cluster": 0.82, "HSE06-D3(BJ)": 0.87, "RPBE": 1.46, "ωB97M-V": 0.71}]}, {"quantity": "the adsorption energy, in eV", "methods_and_checks": ["Plane-wave PAW DFT on slabs in the DFT code, with no zero-point terms. A learned potential proposed the structures, r²SCAN+rVV10 converged them, and any other method is a single point on those. Where 17 saddles from the same search were set against experiments, mostly for small molecules on silicon and metals, r²SCAN+rVV10's energy from the gas was off by 0.38 eV on average (70% of their mean size), and too low in 16. Against seven measured activation energies of eliminations from silanes, halodisilanes and germanes in the gas, r²SCAN+rVV10 with zero-point terms was off by 0.18 eV on average (8%), and missed our mark on the changes between like reactions (0.28 eV off, or about 100% of their mean size). On those molecules ωB97M-V (7%) and CCSD(T) (5%) met our marks. The highest step of one atom's removal didn't predict the measured activation energies of eight whole etches of Si and SiO₂, and missed our mark. Three of those, all by halogens or their atoms, had a stage for which no path to a stable product was found, and the other five were off by 0.8 eV on average (about 80%). RPBE has no dispersion term, so can put a state that dispersion binds, as it does a large adsorbed molecule, far too high. The methods' agreement is therefore also counted without it. A value “on a cluster” is a hybrid's on the slab, corrected to the named method on a cluster that is cut from it, and so isn't independent of that hybrid's."], "members": [{"member": "COF₂", "note": "Its own record lists a doubt.", "r²SCAN+rVV10": -0.52, "CCSD(T) on a cluster": -0.46, "HSE06-D3(BJ)": -0.43, "rev-vdW-DF2": -0.41, "RPBE": -0.04, "ωB97M-V": -0.47}, {"member": "FNO", "note": "Its own record lists a doubt.", "r²SCAN+rVV10": -0.68, "CCSD(T) on a cluster": -0.67, "HSE06-D3(BJ)": -0.59, "rev-vdW-DF2": -0.63, "RPBE": -0.25, "ωB97M-V": -0.63}, {"member": "HBr", "note": "Its own record lists a doubt.", "r²SCAN+rVV10": -0.49, "CCSD(T) on a cluster": -0.34, "HSE06-D3(BJ)": -0.48, "rev-vdW-DF2": -0.44, "RPBE": -0.12, "ωB97M-V": -0.35}, {"member": "HCl", "note": "Its own record lists a doubt.", "r²SCAN+rVV10": -0.52, "CCSD(T) on a cluster": -0.39, "HSE06-D3(BJ)": -0.49, "rev-vdW-DF2": -0.47, "RPBE": -0.16, "ωB97M-V": -0.4}, {"member": "HF", "note": "Its own record lists a doubt.", "r²SCAN+rVV10": -0.72, "CCSD(T) on a cluster": -0.6}, {"member": "HI", "note": "Its own record lists a doubt. In its adsorbed state a proton is shared or has passed to a base.", "r²SCAN+rVV10": -0.43, "CCSD(T) on a cluster": -0.11, "HSE06-D3(BJ)": -0.46, "rev-vdW-DF2": -0.32, "RPBE": 0.1, "ωB97M-V": -0.22}, {"member": "SF₄", "note": "Its own record lists a doubt.", "r²SCAN+rVV10": -0.54, "CCSD(T) on a cluster": -0.44, "HSE06-D3(BJ)": -0.44, "rev-vdW-DF2": -0.46, "RPBE": -0.04, "ωB97M-V": -0.47}]}, {"quantity": "the reaction energy, in eV", "methods_and_checks": ["Plane-wave PAW DFT on slabs in the DFT code, with no zero-point terms. A learned potential proposed the structures, r²SCAN+rVV10 converged them, and any other method is a single point on those. Where 17 saddles from the same search were set against experiments, mostly for small molecules on silicon and metals, r²SCAN+rVV10's energy from the gas was off by 0.38 eV on average (70% of their mean size), and too low in 16. Against seven measured activation energies of eliminations from silanes, halodisilanes and germanes in the gas, r²SCAN+rVV10 with zero-point terms was off by 0.18 eV on average (8%), and missed our mark on the changes between like reactions (0.28 eV off, or about 100% of their mean size). On those molecules ωB97M-V (7%) and CCSD(T) (5%) met our marks. The highest step of one atom's removal didn't predict the measured activation energies of eight whole etches of Si and SiO₂, and missed our mark. Three of those, all by halogens or their atoms, had a stage for which no path to a stable product was found, and the other five were off by 0.8 eV on average (about 80%). RPBE has no dispersion term, so can put a state that dispersion binds, as it does a large adsorbed molecule, far too high. The methods' agreement is therefore also counted without it. A value “on a cluster” is a hybrid's on the slab, corrected to the named method on a cluster that is cut from it, and so isn't independent of that hybrid's."], "members": [{"member": "COF₂", "note": "Its own record lists a doubt.", "r²SCAN+rVV10": -0.72, "CCSD(T) on a cluster": -0.74, "HSE06-D3(BJ)": -0.69, "rev-vdW-DF2": -0.68, "RPBE": -0.73, "ωB97M-V": -0.71}, {"member": "FNO", "note": "Its own record lists a doubt.", "r²SCAN+rVV10": -0.52, "CCSD(T) on a cluster": -0.61, "HSE06-D3(BJ)": -0.57, "rev-vdW-DF2": -0.47, "RPBE": -0.51, "ωB97M-V": -0.56}, {"member": "HBr", "note": "Its own record lists a doubt. It's to the lowest product found. The path's own is +0.60 eV in r²SCAN+rVV10. ", "r²SCAN+rVV10": 0.53, "CCSD(T) on a cluster": 0.54, "HSE06-D3(BJ)": 0.42, "rev-vdW-DF2": 0.5, "RPBE": 0.45, "ωB97M-V": 0.51}, {"member": "HCl", "note": "Its own record lists a doubt. It's to the lowest product found. The path's own is +0.50 eV in r²SCAN+rVV10. r²SCAN+rVV10 chose that product, and in RPBE the record's other one is lower.", "r²SCAN+rVV10": 0.44, "CCSD(T) on a cluster": 0.44, "HSE06-D3(BJ)": 0.43, "rev-vdW-DF2": 0.47, "RPBE": 0.54, "ωB97M-V": 0.41}, {"member": "HF", "note": "Its own record lists a doubt.", "r²SCAN+rVV10": -0.34, "CCSD(T) on a cluster": -0.35, "HSE06-D3(BJ)": -0.29, "rev-vdW-DF2": -0.3, "RPBE": -0.38, "ωB97M-V": -0.33}, {"member": "HI", "note": "Its own record lists a doubt. In its adsorbed state a proton is shared or has passed to a base.", "r²SCAN+rVV10": 0.76, "CCSD(T) on a cluster": 0.74, "HSE06-D3(BJ)": 0.63, "rev-vdW-DF2": 0.75, "RPBE": 0.77, "ωB97M-V": 0.7}, {"member": "SF₄", "note": "Its own record lists a doubt. It's to the lowest product found. The path's own is -0.38 eV in r²SCAN+rVV10.", "r²SCAN+rVV10": -0.57, "CCSD(T) on a cluster": -0.63, "HSE06-D3(BJ)": -0.55, "rev-vdW-DF2": -0.54, "RPBE": -0.58, "ωB97M-V": -0.56}], "agreement": {"margin": 0.03, "all methods but CCSD(T) on a cluster and RPBE": {"on_each_member's_sign": {"agree": 7, "disagree": 0}, "on_each_pair's_order": {"agree": 19, "disagree": 0, "too_close_to_tell": 2}}, "all methods": {"on_each_member's_sign": {"agree": 7, "disagree": 0}, "on_each_pair's_order": {"agree": 19, "disagree": 1, "too_close_to_tell": 1}}, "HSE06-D3(BJ) against r²SCAN+rVV10": {"on_each_member's_sign": {"agree": 7, "disagree": 0}, "on_each_pair's_order": {"agree": 19, "disagree": 0, "too_close_to_tell": 2}, "mean_difference": -0.0286, "mean_absolute_difference_as_percent_of_the_mean_size": 10.3, "mean_absolute_difference_in_changes_between_members_as_percent_of_their_mean_size": 11.7}, "rev-vdW-DF2 against r²SCAN+rVV10": {"on_each_member's_sign": {"agree": 7, "disagree": 0}, "on_each_pair's_order": {"agree": 20, "disagree": 0, "too_close_to_tell": 1}, "mean_difference": 0.0214, "mean_absolute_difference_as_percent_of_the_mean_size": 5.9, "mean_absolute_difference_in_changes_between_members_as_percent_of_their_mean_size": 4.6}, "ωB97M-V against r²SCAN+rVV10": {"on_each_member's_sign": {"agree": 7, "disagree": 0}, "on_each_pair's_order": {"agree": 20, "disagree": 0, "too_close_to_tell": 1}, "mean_difference": -0.0171, "mean_absolute_difference_as_percent_of_the_mean_size": 4.6, "mean_absolute_difference_in_changes_between_members_as_percent_of_their_mean_size": 4.6}, "CCSD(T) on a cluster against r²SCAN+rVV10": {"on_each_member's_sign": {"agree": 7, "disagree": 0}, "on_each_pair's_order": {"agree": 20, "disagree": 0, "too_close_to_tell": 1}, "mean_difference": -0.0271, "mean_absolute_difference_as_percent_of_the_mean_size": 5.4, "mean_absolute_difference_in_changes_between_members_as_percent_of_their_mean_size": 5.7}, "RPBE against r²SCAN+rVV10": {"on_each_member's_sign": {"agree": 7, "disagree": 0}, "on_each_pair's_order": {"agree": 20, "disagree": 1}, "mean_difference": -0.00286, "mean_absolute_difference_as_percent_of_the_mean_size": 6.7, "mean_absolute_difference_in_changes_between_members_as_percent_of_their_mean_size": 8.7}}}]}